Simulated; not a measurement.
{"formula": "CaTa4O11", "space_group": "P6_322", "property": "band gap under pressure", "method": {"name": "r²SCAN, from cells of slightly less and more volume with the shape and atoms relaxed, at 0 K", "program": "dft", "known_error": "In our tests of r²SCAN on nine mostly stiff crystals without moments, the gap's dE/d ln V was on average 1.0 eV from the measured one and its dE/dP 7 meV per GPa, though a soft crystal's error per GPa can be many times that."}, "notes": ["The slopes leave out spin–orbit coupling, which can change them.", "The remaining notes are on the crystal's structure and ground state.", "In a wide-gap oxide of Ti, V, Nb, Ta, Mo or W, the gap in r²SCAN is typically 0 to 15% below the measured edge of absorption, by our tests.", "With spin–orbit coupling a gap in r²SCAN is usually too narrow, so it needn't be nearer the real one than the gap without."], "values": {"gap_slope_with_pressure_meV_per_GPa": 19.7, "gap_slope_with_log_volume_eV": -3.7, "least_direct_gap_slope_with_log_volume_eV": -3.67, "hydrostatic_bulk_modulus_GPa": 188}, "structure": {"cell": {"a": 6.221, "c": 12.287}, "sites": [["Ca", "2c", "1/3", "2/3", 0.25], ["Ta", "2d", "1/3", "2/3", 0.75], ["Ta", "6g", 0.6415, 0, 0], ["O", "4f", "1/3", "2/3", 0.034], ["O", "6g", 0.2457, 0, 0], ["O", "12i", 0.0545, 0.4343, 0.6557]], "relaxed_in": "r²SCAN", "starting_structure": "a measured one from the Crystallography Open Database"}, "ground_state": {"method": "r²SCAN", "program": "dft", "energy_above_hull_meV_per_atom": 0, "band_gap_eV": 4.09, "band_gap_with_spin_orbit_eV": 3.88, "magnetic_order": "none"}, "notes_on_the_results": {"notes": ["With 2% less and more volume (steps of 0.02 in ln V), and the shape and atoms relaxed, the pressure changes by +3.85 and −3.67 GPa, which is a bulk modulus of 188 GPa. Each 1% of volume changes a by 0.36% and c by 0.28%.", "The r²SCAN gap changes by +75 meV when squeezed and by −73 meV when stretched, so dE/d ln V is −3.70 eV and dE/dP is 19.7 meV per GPa.", "The least direct gap changes by +77 meV when squeezed and by −69 meV when stretched, so its dE/d ln V is −3.67 eV and its dE/dP is 19.5 meV per GPa."]}, "run_times": {"this_property": ["r²SCAN relaxation in a fixed cell, 7 runs (32 atoms, 108 k-points): from 32 s (3 steps) to 91 s (6 steps) on 16 vCPUs, summing to 6.2 min.", "r²SCAN single point with band energies, 3 runs (32 atoms, 32 k-points, bands at 38 k-points): 25 to 30 s each on 16 vCPUs (AMD EPYC), summing to 81 s.", "Together these used 2.0 vCPU-hours."]}}